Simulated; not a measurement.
{"series": "Core levels after adsorption of Al(OiPr)3 on the metals, nitrides and oxides that meet in selective deposition", "what_changes": "the surface", "about": "These values are gathered from the members' own records, and the series may have further members that aren't given here. A pair of members is compared in the methods that have both. The methods disagree on it if two put it in opposite orders, each by more than any stated margin, and it's otherwise too close to tell if one is within that margin. Signs are counted likewise. A percentage is null where the mean size is within the margin. Agreement between methods doesn't show that they're right.", "quantities": [{"quantity": "Al 2p3/2 binding energy from the clean face's vacuum level, in eV", "methods_and_checks": ["Plane-wave PAW DFT in VASP 6.6.1, as the difference of total energies with and without a core hole, corrected on a surface for the hole's periodic images. Each functional takes the same structure, which r²SCAN+rVV10 in our DFT code relaxed, mostly from a learned potential's proposal. Each element's binding energies are tied to one measured line, so the functionals' agreement on their size shows little, and it's their changes between members that test them. The runs have a frozen core, and on our test molecules r²SCAN's 2p shifts of Al, Si, P and S were on average 6 to 7% larger than all-electron PySCF's, by up to 0.6 eV, and some metals' were off by as large a share or more. A small shift whose initial- and final-state parts nearly cancel can be off by a larger one. A member with unlike atoms of an element gives the sort that its note names. Unless the quantity names an element, that atom can be of another element from one member to the next, as the one that binds comes first. Outside metals each face has its own zero, its vacuum level, so a change of binding energy between faces includes that of their potentials, and spectra wouldn't show it as it stands. Members can differ in their site and coverage, and their own records have the known errors."], "members": [{"member": "hydroxylated α-Al₂O₃(0001), with 15.3 bridging OH per nm²", "note": "2p3/2 of Al in Al(OiPr)3, bonded to 3 O, and to O of the surface; its sort is unchecked against measurements", "r²SCAN": 78.23, "HSE06": 78.18, "PBEsol": 78.09}, {"member": "α-cristobalite SiO₂(101) with 4.9 single silanols per nm²", "note": "2p3/2 of Al in Al(OiPr)3, bonded to 3 O, and to O of the surface; its sort is unchecked against measurements", "r²SCAN": 79.48, "HSE06": 79.46, "PBEsol": 79.31}], "agreement": {"margin": 0.1, "all methods": {"on_each_member's_sign": {"agree": 2, "disagree": 0}, "on_each_pair's_order": {"agree": 1, "disagree": 0}}, "HSE06 against r²SCAN": {"on_each_member's_sign": {"agree": 2, "disagree": 0}, "on_each_pair's_order": {"agree": 1, "disagree": 0}, "mean_difference": -0.035, "mean_absolute_difference_as_percent_of_the_mean_size": 0.0, "mean_absolute_difference_in_changes_between_members_as_percent_of_their_mean_size": 2.4}, "PBEsol against r²SCAN": {"on_each_member's_sign": {"agree": 2, "disagree": 0}, "on_each_pair's_order": {"agree": 1, "disagree": 0}, "mean_difference": -0.155, "mean_absolute_difference_as_percent_of_the_mean_size": 0.2, "mean_absolute_difference_in_changes_between_members_as_percent_of_their_mean_size": 2.4}}}, {"quantity": "shift from free Al(OiPr)3's Al bonded to 3 O, in eV", "methods_and_checks": ["Plane-wave PAW DFT in VASP 6.6.1, as the difference of total energies with and without a core hole, corrected on a surface for the hole's periodic images. Each functional takes the same structure, which r²SCAN+rVV10 in our DFT code relaxed, mostly from a learned potential's proposal. Each element's binding energies are tied to one measured line, so the functionals' agreement on their size shows little, and it's their changes between members that test them. The runs have a frozen core, and on our test molecules r²SCAN's 2p shifts of Al, Si, P and S were on average 6 to 7% larger than all-electron PySCF's, by up to 0.6 eV, and some metals' were off by as large a share or more. A small shift whose initial- and final-state parts nearly cancel can be off by a larger one. A member with unlike atoms of an element gives the sort that its note names. Unless the quantity names an element, that atom can be of another element from one member to the next, as the one that binds comes first. Outside metals each face has its own zero, its vacuum level, so a change of binding energy between faces includes that of their potentials, and spectra wouldn't show it as it stands. Members can differ in their site and coverage, and their own records have the known errors."], "members": [{"member": "hydroxylated α-Al₂O₃(0001), with 15.3 bridging OH per nm²", "note": "2p3/2 of Al in Al(OiPr)3, bonded to 3 O, and to O of the surface; counted from free Al(OiPr)3's Al bonded to 3 O; its sort is unchecked against measurements", "r²SCAN": -1.62, "HSE06": -1.71, "PBEsol": -1.63}, {"member": "α-cristobalite SiO₂(101) with 4.9 single silanols per nm²", "note": "2p3/2 of Al in Al(OiPr)3, bonded to 3 O, and to O of the surface; counted from free Al(OiPr)3's Al bonded to 3 O; its sort is unchecked against measurements", "r²SCAN": -0.37, "HSE06": -0.43, "PBEsol": -0.4}], "agreement": {"margin": 0.1, "all methods": {"on_each_member's_sign": {"agree": 2, "disagree": 0}, "on_each_pair's_order": {"agree": 1, "disagree": 0}}, "HSE06 against r²SCAN": {"on_each_member's_sign": {"agree": 2, "disagree": 0}, "on_each_pair's_order": {"agree": 1, "disagree": 0}, "mean_difference": -0.075, "mean_absolute_difference_as_percent_of_the_mean_size": 7.5, "mean_absolute_difference_in_changes_between_members_as_percent_of_their_mean_size": 2.4}, "PBEsol against r²SCAN": {"on_each_member's_sign": {"agree": 2, "disagree": 0}, "on_each_pair's_order": {"agree": 1, "disagree": 0}, "mean_difference": -0.02, "mean_absolute_difference_as_percent_of_the_mean_size": 2.0, "mean_absolute_difference_in_changes_between_members_as_percent_of_their_mean_size": 1.6}}}, {"quantity": "O 1s binding energy from the clean face's vacuum level, in eV", "methods_and_checks": ["Plane-wave PAW DFT in VASP 6.6.1, as the difference of total energies with and without a core hole, corrected on a surface for the hole's periodic images. Each functional takes the same structure, which r²SCAN+rVV10 in our DFT code relaxed, mostly from a learned potential's proposal. Each element's binding energies are tied to one measured line, so the functionals' agreement on their size shows little, and it's their changes between members that test them. The runs have a frozen core, and on our test molecules r²SCAN's 2p shifts of Al, Si, P and S were on average 6 to 7% larger than all-electron PySCF's, by up to 0.6 eV, and some metals' were off by as large a share or more. A small shift whose initial- and final-state parts nearly cancel can be off by a larger one. A member with unlike atoms of an element gives the sort that its note names. Unless the quantity names an element, that atom can be of another element from one member to the next, as the one that binds comes first. Outside metals each face has its own zero, its vacuum level, so a change of binding energy between faces includes that of their potentials, and spectra wouldn't show it as it stands. Members can differ in their site and coverage, and their own records have the known errors."], "members": [{"member": "hydroxylated α-Al₂O₃(0001), with 15.3 bridging OH per nm²", "note": "1s of O in Al(OiPr)3, bonded to C and Al; its sort is unchecked against measurements", "r²SCAN": 535.58, "HSE06": 535.51, "PBEsol": 535.7}, {"member": "α-cristobalite SiO₂(101) with 4.9 single silanols per nm²", "note": "1s of O in Al(OiPr)3, bonded to C and Al; the mean of 1 at 536.29 and 2 at 536.53 in r²SCAN; its sort is unchecked against measurements", "r²SCAN": 536.45, "HSE06": 536.41, "PBEsol": 536.55}], "agreement": {"margin": 0.1, "all methods": {"on_each_member's_sign": {"agree": 2, "disagree": 0}, "on_each_pair's_order": {"agree": 1, "disagree": 0}}, "HSE06 against r²SCAN": {"on_each_member's_sign": {"agree": 2, "disagree": 0}, "on_each_pair's_order": {"agree": 1, "disagree": 0}, "mean_difference": -0.055, "mean_absolute_difference_as_percent_of_the_mean_size": 0.0, "mean_absolute_difference_in_changes_between_members_as_percent_of_their_mean_size": 3.4}, "PBEsol against r²SCAN": {"on_each_member's_sign": {"agree": 2, "disagree": 0}, "on_each_pair's_order": {"agree": 1, "disagree": 0}, "mean_difference": 0.11, "mean_absolute_difference_as_percent_of_the_mean_size": 0.0, "mean_absolute_difference_in_changes_between_members_as_percent_of_their_mean_size": 2.3}}}, {"quantity": "shift from free Al(OiPr)3's O bonded to C and Al, in eV", "methods_and_checks": ["Plane-wave PAW DFT in VASP 6.6.1, as the difference of total energies with and without a core hole, corrected on a surface for the hole's periodic images. Each functional takes the same structure, which r²SCAN+rVV10 in our DFT code relaxed, mostly from a learned potential's proposal. Each element's binding energies are tied to one measured line, so the functionals' agreement on their size shows little, and it's their changes between members that test them. The runs have a frozen core, and on our test molecules r²SCAN's 2p shifts of Al, Si, P and S were on average 6 to 7% larger than all-electron PySCF's, by up to 0.6 eV, and some metals' were off by as large a share or more. A small shift whose initial- and final-state parts nearly cancel can be off by a larger one. A member with unlike atoms of an element gives the sort that its note names. Unless the quantity names an element, that atom can be of another element from one member to the next, as the one that binds comes first. Outside metals each face has its own zero, its vacuum level, so a change of binding energy between faces includes that of their potentials, and spectra wouldn't show it as it stands. Members can differ in their site and coverage, and their own records have the known errors."], "members": [{"member": "hydroxylated α-Al₂O₃(0001), with 15.3 bridging OH per nm²", "note": "1s of O in Al(OiPr)3, bonded to C and Al; counted from free Al(OiPr)3's O bonded to C and Al; its sort is unchecked against measurements", "r²SCAN": -1.35, "HSE06": -1.39, "PBEsol": -1.34}, {"member": "α-cristobalite SiO₂(101) with 4.9 single silanols per nm²", "note": "1s of O in Al(OiPr)3, bonded to C and Al; the mean of 1 at -0.64 and 2 at -0.40 in r²SCAN; counted from free Al(OiPr)3's O bonded to C and Al; its sort is unchecked against measurements", "r²SCAN": -0.48, "HSE06": -0.5, "PBEsol": -0.49}], "agreement": {"margin": 0.1, "all methods": {"on_each_member's_sign": {"agree": 2, "disagree": 0}, "on_each_pair's_order": {"agree": 1, "disagree": 0}}, "HSE06 against r²SCAN": {"on_each_member's_sign": {"agree": 2, "disagree": 0}, "on_each_pair's_order": {"agree": 1, "disagree": 0}, "mean_difference": -0.03, "mean_absolute_difference_as_percent_of_the_mean_size": 3.3, "mean_absolute_difference_in_changes_between_members_as_percent_of_their_mean_size": 2.3}, "PBEsol against r²SCAN": {"on_each_member's_sign": {"agree": 2, "disagree": 0}, "on_each_pair's_order": {"agree": 1, "disagree": 0}, "mean_difference": 0.0, "mean_absolute_difference_as_percent_of_the_mean_size": 1.1, "mean_absolute_difference_in_changes_between_members_as_percent_of_their_mean_size": 2.3}}}, {"quantity": "C 1s binding energy from the clean face's vacuum level, in eV", "methods_and_checks": ["Plane-wave PAW DFT in VASP 6.6.1, as the difference of total energies with and without a core hole, corrected on a surface for the hole's periodic images. Each functional takes the same structure, which r²SCAN+rVV10 in our DFT code relaxed, mostly from a learned potential's proposal. Each element's binding energies are tied to one measured line, so the functionals' agreement on their size shows little, and it's their changes between members that test them. The runs have a frozen core, and on our test molecules r²SCAN's 2p shifts of Al, Si, P and S were on average 6 to 7% larger than all-electron PySCF's, by up to 0.6 eV, and some metals' were off by as large a share or more. A small shift whose initial- and final-state parts nearly cancel can be off by a larger one. A member with unlike atoms of an element gives the sort that its note names. Unless the quantity names an element, that atom can be of another element from one member to the next, as the one that binds comes first. Outside metals each face has its own zero, its vacuum level, so a change of binding energy between faces includes that of their potentials, and spectra wouldn't show it as it stands. Members can differ in their site and coverage, and their own records have the known errors."], "members": [{"member": "hydroxylated α-Al₂O₃(0001), with 15.3 bridging OH per nm²", "note": "1s of C in Al(OiPr)3, bonded to H, O and 2 C; its sort is unchecked against measurements", "r²SCAN": 290.86, "HSE06": 290.89, "PBEsol": 290.89}, {"member": "α-cristobalite SiO₂(101) with 4.9 single silanols per nm²", "note": "1s of C in Al(OiPr)3, bonded to H, O and 2 C; its sort is unchecked against measurements", "r²SCAN": 291.56, "HSE06": 291.6, "PBEsol": 291.57}], "agreement": {"margin": 0.1, "all methods": {"on_each_member's_sign": {"agree": 2, "disagree": 0}, "on_each_pair's_order": {"agree": 1, "disagree": 0}}, "HSE06 against r²SCAN": {"on_each_member's_sign": {"agree": 2, "disagree": 0}, "on_each_pair's_order": {"agree": 1, "disagree": 0}, "mean_difference": 0.035, "mean_absolute_difference_as_percent_of_the_mean_size": 0.0, "mean_absolute_difference_in_changes_between_members_as_percent_of_their_mean_size": 1.4}, "PBEsol against r²SCAN": {"on_each_member's_sign": {"agree": 2, "disagree": 0}, "on_each_pair's_order": {"agree": 1, "disagree": 0}, "mean_difference": 0.02, "mean_absolute_difference_as_percent_of_the_mean_size": 0.0, "mean_absolute_difference_in_changes_between_members_as_percent_of_their_mean_size": 2.9}}}, {"quantity": "shift from free Al(OiPr)3's C bonded to H, O and 2 C, in eV", "methods_and_checks": ["Plane-wave PAW DFT in VASP 6.6.1, as the difference of total energies with and without a core hole, corrected on a surface for the hole's periodic images. Each functional takes the same structure, which r²SCAN+rVV10 in our DFT code relaxed, mostly from a learned potential's proposal. Each element's binding energies are tied to one measured line, so the functionals' agreement on their size shows little, and it's their changes between members that test them. The runs have a frozen core, and on our test molecules r²SCAN's 2p shifts of Al, Si, P and S were on average 6 to 7% larger than all-electron PySCF's, by up to 0.6 eV, and some metals' were off by as large a share or more. A small shift whose initial- and final-state parts nearly cancel can be off by a larger one. A member with unlike atoms of an element gives the sort that its note names. Unless the quantity names an element, that atom can be of another element from one member to the next, as the one that binds comes first. Outside metals each face has its own zero, its vacuum level, so a change of binding energy between faces includes that of their potentials, and spectra wouldn't show it as it stands. Members can differ in their site and coverage, and their own records have the known errors."], "members": [{"member": "hydroxylated α-Al₂O₃(0001), with 15.3 bridging OH per nm²", "note": "1s of C in Al(OiPr)3, bonded to H, O and 2 C; counted from free Al(OiPr)3's C bonded to H, O and 2 C; its sort is unchecked against measurements", "r²SCAN": -1.06, "HSE06": -1.08, "PBEsol": -1.08}, {"member": "α-cristobalite SiO₂(101) with 4.9 single silanols per nm²", "note": "1s of C in Al(OiPr)3, bonded to H, O and 2 C; counted from free Al(OiPr)3's C bonded to H, O and 2 C; its sort is unchecked against measurements", "r²SCAN": -0.37, "HSE06": -0.38, "PBEsol": -0.4}], "agreement": {"margin": 0.1, "all methods": {"on_each_member's_sign": {"agree": 2, "disagree": 0}, "on_each_pair's_order": {"agree": 1, "disagree": 0}}, "HSE06 against r²SCAN": {"on_each_member's_sign": {"agree": 2, "disagree": 0}, "on_each_pair's_order": {"agree": 1, "disagree": 0}, "mean_difference": -0.015, "mean_absolute_difference_as_percent_of_the_mean_size": 2.1, "mean_absolute_difference_in_changes_between_members_as_percent_of_their_mean_size": 1.4}, "PBEsol against r²SCAN": {"on_each_member's_sign": {"agree": 2, "disagree": 0}, "on_each_pair's_order": {"agree": 1, "disagree": 0}, "mean_difference": -0.025, "mean_absolute_difference_as_percent_of_the_mean_size": 3.5, "mean_absolute_difference_in_changes_between_members_as_percent_of_their_mean_size": 1.4}}}, {"quantity": "shift from free Al(OiPr)3's C bonded to 3 H and C, in eV", "methods_and_checks": ["Plane-wave PAW DFT in VASP 6.6.1, as the difference of total energies with and without a core hole, corrected on a surface for the hole's periodic images. Each functional takes the same structure, which r²SCAN+rVV10 in our DFT code relaxed, mostly from a learned potential's proposal. Each element's binding energies are tied to one measured line, so the functionals' agreement on their size shows little, and it's their changes between members that test them. The runs have a frozen core, and on our test molecules r²SCAN's 2p shifts of Al, Si, P and S were on average 6 to 7% larger than all-electron PySCF's, by up to 0.6 eV, and some metals' were off by as large a share or more. A small shift whose initial- and final-state parts nearly cancel can be off by a larger one. A member with unlike atoms of an element gives the sort that its note names. Unless the quantity names an element, that atom can be of another element from one member to the next, as the one that binds comes first. Outside metals each face has its own zero, its vacuum level, so a change of binding energy between faces includes that of their potentials, and spectra wouldn't show it as it stands. Members can differ in their site and coverage, and their own records have the known errors."], "members": [{"member": "hydroxylated α-Al₂O₃(0001), with 15.3 bridging OH per nm²", "note": "1s of C in Al(OiPr)3, bonded to 3 H and C; counted from free Al(OiPr)3's C bonded to 3 H and C; its sort is unchecked against measurements", "r²SCAN": -1.05, "HSE06": -1.07, "PBEsol": -1.07}, {"member": "α-cristobalite SiO₂(101) with 4.9 single silanols per nm²", "note": "1s of C in Al(OiPr)3, bonded to 3 H and C; counted from free Al(OiPr)3's C bonded to 3 H and C; its sort is unchecked against measurements", "r²SCAN": -0.49, "HSE06": -0.49, "PBEsol": -0.52}], "agreement": {"margin": 0.1, "all methods": {"on_each_member's_sign": {"agree": 2, "disagree": 0}, "on_each_pair's_order": {"agree": 1, "disagree": 0}}, "HSE06 against r²SCAN": {"on_each_member's_sign": {"agree": 2, "disagree": 0}, "on_each_pair's_order": {"agree": 1, "disagree": 0}, "mean_difference": -0.01, "mean_absolute_difference_as_percent_of_the_mean_size": 1.3, "mean_absolute_difference_in_changes_between_members_as_percent_of_their_mean_size": 3.6}, "PBEsol against r²SCAN": {"on_each_member's_sign": {"agree": 2, "disagree": 0}, "on_each_pair's_order": {"agree": 1, "disagree": 0}, "mean_difference": -0.025, "mean_absolute_difference_as_percent_of_the_mean_size": 3.2, "mean_absolute_difference_in_changes_between_members_as_percent_of_their_mean_size": 1.8}}}, {"quantity": "shift from the substrate's own line, of a surface atom that the species has changed, in eV", "methods_and_checks": ["Plane-wave PAW DFT in VASP 6.6.1, as the difference of total energies with and without a core hole, corrected on a surface for the hole's periodic images. Each functional takes the same structure, which r²SCAN+rVV10 in our DFT code relaxed, mostly from a learned potential's proposal. Each element's binding energies are tied to one measured line, so the functionals' agreement on their size shows little, and it's their changes between members that test them. The runs have a frozen core, and on our test molecules r²SCAN's 2p shifts of Al, Si, P and S were on average 6 to 7% larger than all-electron PySCF's, by up to 0.6 eV, and some metals' were off by as large a share or more. A small shift whose initial- and final-state parts nearly cancel can be off by a larger one. A member with unlike atoms of an element gives the sort that its note names. Unless the quantity names an element, that atom can be of another element from one member to the next, as the one that binds comes first. Outside metals each face has its own zero, its vacuum level, so a change of binding energy between faces includes that of their potentials, and spectra wouldn't show it as it stands. Members can differ in their site and coverage, and their own records have the known errors."], "members": [{"member": "hydroxylated α-Al₂O₃(0001), with 15.3 bridging OH per nm²", "note": "1s of surface O bonded to H and 2 Al, and to Al of the species; its sort is unchecked against measurements", "r²SCAN": 2.52, "HSE06": 2.53, "PBEsol": 2.36}, {"member": "α-cristobalite SiO₂(101) with 4.9 single silanols per nm²", "note": "1s of surface O bonded to H and Si, and to Al of the species; its sort is unchecked against measurements", "r²SCAN": 1.87, "HSE06": 1.9, "PBEsol": 1.77}], "agreement": {"margin": 0.1, "all methods": {"on_each_member's_sign": {"agree": 2, "disagree": 0}, "on_each_pair's_order": {"agree": 1, "disagree": 0}}, "HSE06 against r²SCAN": {"on_each_member's_sign": {"agree": 2, "disagree": 0}, "on_each_pair's_order": {"agree": 1, "disagree": 0}, "mean_difference": 0.02, "mean_absolute_difference_as_percent_of_the_mean_size": 0.9, "mean_absolute_difference_in_changes_between_members_as_percent_of_their_mean_size": 3.1}, "PBEsol against r²SCAN": {"on_each_member's_sign": {"agree": 2, "disagree": 0}, "on_each_pair's_order": {"agree": 1, "disagree": 0}, "mean_difference": -0.13, "mean_absolute_difference_as_percent_of_the_mean_size": 5.9, "mean_absolute_difference_in_changes_between_members_as_percent_of_their_mean_size": 9.2}}}]}